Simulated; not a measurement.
{"formula": "MgBeSn2P4", "space_group": "I-4", "property": "Bader charges", "method": {"name": "r²SCAN, with Bader's analysis of the density", "program": "our DFT code", "known_error": "In our tests on over 100 crystals, our DFT code's and VASP's mean charges of an element differed by 0.01 e in the median, and by about 0.3 e at most, in perchlorates, where our DFT code's match a calculation with all the electrons."}, "notes": ["A Bader charge is not an oxidation state: in a salt it's usually smaller, and in an alloy it also counts how the atoms share the space.", "Our own script averages the atoms' charges, and gives any maximum of the density on a bond between two like atoms of a non-metal or metalloid to those atoms.", "The values leave out spin–orbit coupling.", "The remaining notes are on the crystal's structure and ground state.", "The gap in r²SCAN is typically 20 to 30% too narrow, by our tests."], "values": {"mean_charges_e": {"Mg": 1.61, "Be": 1.61, "Sn": 1.02, "P": -1.32}, "mean_basin_volumes_Å3": {"Mg": 6.5, "Be": 2.5, "Sn": 22.1, "P": 31.3}}, "structure": {"cell": {"a": 5.613, "c": 11.34}, "sites": [["Mg", "2a", 0, 0, 0], ["Be", "2c", 0, 0.5, 0.25], ["Sn", "2b", 0, 0, 0.5], ["Sn", "2d", 0, 0.5, 0.75], ["P", "8g", 0.2251, 0.2739, 0.1346]], "relaxed_in": "r²SCAN", "starting_structure": "a calculated one from the Open Quantum Materials Database"}, "ground_state": {"method": "r²SCAN", "program": "our DFT code", "energy_above_hull_meV_per_atom": 30, "magnetic_order": "none"}, "run_times": {"this_property": ["Our DFT code, r²SCAN single point with Bader charges (8 atoms, 200 k-points): 10 s on 4 vCPUs (AMD EPYC)."]}}